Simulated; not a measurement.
{"material": "amorphous Ge₄₃Si₁₇Se₄₀", "family": "infrared chalcogenide glasses", "design": {"base": "Ge", "second": "Si", "second_percent": 17, "third": "Se", "third_percent": 40, "fourth": null, "fourth_percent": 0}, "nominal_atomic_percent": {"Ge": 43.0, "Se": 40.0, "Si": 17.0}, "method": "One cell of this glass, which learned potentials quenched from the melt and DFT then relaxed. One cell's values scatter about the glass's. The melts were cooled under a load, which was chosen to bring six trial glasses near their measured densities. So fast a quench leaves more disorder than a real glass has, and the composition may really crystallise or unmix. VASP then calculated the cells in r²SCAN+rVV10 at one k-point, without spin. A cell counts as relaxed if no force is over 0.15 eV/Å. A learned potential proposes how the ions follow a strain or a field, and directions in which it slides are pinned. That can leave one cell's modulus a fifth too high. The moduli are Voigt's averages, an upper bound. Neighbours are counted within 0.4 Å of the sum of their covalent radii but not across four-membered rings, and their means are over the atoms. The mean bond length averages each kind of bond's median. The formation energy is from the elements' crystals and molecules, whose runs had their own cutoff and k-meshes, with no correction. The electrons' responses are plain r²SCAN's. The spectrum is of independent electrons on a finer mesh, with the empty bands raised by HSE06's shift. Tauc's line is fitted where α is 100,000 to 400,000 per cm. The index is at 1550 nm, from that spectrum alone. The index leaves out the defects' absorption, below the Tauc gap or under 0.25 eV in r²SCAN. A nearly gapless cell's index can be a fifth from the others'.", "check_against_measurements": {"summary": "Against measurements on chalcogenide films and glasses, this method's mean error, and its root-mean-square error in a change, were: density 3% low and 4% (32 cases, and 1 with no value); Young's modulus 14% low and 20% (32 cases); index 7% high and 11% (18 cases); dielectric constant κ 4% high and 24% (8 cases, and 2 with no value); Tauc gap 22% low and 29% (27 cases). Over amorphous materials of all sorts, they were 1% high and 2% for 50 bond lengths, and 1% high and 13% for 53 coordination numbers. Between like materials the Tauc gap did no better than predicting no change. There were too few cases to judge dielectric constant κ. No formation energy or thermal conductivity was compared.", "properties": {"density": {"bar": "met", "least_change_taken_as_resolved": "10%"}, "Young's modulus": {"bar": "missed, with an error in a change of 20%, against a bar of 13% and 44% for predicting no change", "least_change_taken_as_resolved": "22%"}, "refractive index": {"bar": "missed, with an error in a change of 11%, against a bar of 3.5% and 22% for predicting no change", "least_change_taken_as_resolved": "13%"}, "mean bond length": {"bar": "missed, with an error in a change of 2.7% among films, against a bar of 2% and 22% for predicting no change", "least_change_taken_as_resolved": "4%"}, "mean coordination number": {"bar": "missed, with an error in a change of 13% (15% among films), against a bar of 10% and 69% for predicting no change", "least_change_taken_as_resolved": "17%"}}, "failed": {"Tauc gap, between like materials": "an error in a change of 29%, against a bar of 9% and 24% for predicting no change"}}, "atoms_in_the_cell": {"Ge": 43, "Se": 40, "Si": 17}, "density_g_per_cm3": 4.337, "youngs_modulus_gpa": 42.064, "mean_coordination": 3.16, "mean_bond_length_angstrom": 2.41, "formation_energy_ev_per_atom": -0.091, "static_dielectric_constant": 14.877, "refractive_index": 3.689, "tauc_gap_ev": 0.788, "bulk_modulus_gpa": 29.172, "shear_modulus_gpa": 16.696, "electronic_dielectric_constant": 10.761, "hse06_gap_between_levels_at_gamma_ev": 0.896, "failures": [], "structure_from_the_learned_potential": {"cubic_cell_side_angstrom": 13.811, "positions_angstrom": {"Ge": [[7.147, 10.505, 12.637], [7.299, 11.277, 4.626], [10.308, 10.562, 9.462], [9.083, 7.757, 11.421], [9.286, 11.712, 13.093], [10.914, 11.939, 6.489], [10.683, 7.984, 0.994], [11.013, 1.658, 6.299], [3.99, 7.329, 8.113], [3.981, 2.175, 6.049], [11.036, 10.114, 13.62], [12.743, 7.096, 13.69], [11.244, 6.506, 10.638], [8.456, 12.084, 6.666], [5.024, 7.743, 1.52], [8.358, 10.587, 2.517], [4.69, 2.769, 3.822], [6.961, 9.219, 0.882], [5.909, 4.95, 4.007], [12.013, 3.899, 6.969], [7.918, 11.002, 9.001], [10.746, 5.823, 8.248], [5.252, 12.705, 4.438], [7.194, 9.134, 10.575], [11.181, 9.19, 11.336], [0.409, 0.489, 8.083], [8.529, 7.496, 0.015], [5.207, 7.383, 4.012], [6.517, 9.123, 5.488], [4.342, 13.514, 6.698], [7.499, 1.996, 8.126], [0.602, 8.904, 3.876], [1.865, 13.143, 6.395], [9.617, 13.708, 11.606], [0.373, 2.991, 7.85], [8.633, 0.777, 6.289], [13.004, 5.122, 4.971], [11.867, 13.752, 7.891], [13.322, 7.774, 11.281], [12.426, 10.342, 3.098], [2.744, 7.897, 0.335], [12.601, 0.801, 4.366], [9.995, 7.884, 6.796]], "Se": [[2.229, 8.71, 9.245], [3.945, 2.343, 12.369], [1.135, 0.409, 4.406], [8.493, 5.31, 8.954], [11.536, 9.734, 7.442], [0.396, 1.357, 11.914], [1.429, 4.478, 4.427], [11.439, 5.013, 3.067], [2.551, 6.341, 12.32], [3.079, 2.922, 2.108], [3.815, 10.954, 3.403], [2.824, 9.848, 12.747], [12.632, 4.451, 13.462], [2.862, 12.932, 10.604], [12.995, 1.56, 2.054], [12.895, 11.168, 0.897], [2.807, 13.425, 0.523], [7.73, 8.355, 7.446], [9.483, 7.651, 4.471], [5.925, 12.444, 12.054], [11.414, 12.391, 4.129], [5.369, 7.49, 10.666], [1.016, 4.485, 9.634], [6.159, 0.502, 9.344], [4.638, 3.954, 9.244], [8.084, 4.927, 2.956], [8.181, 1.376, 4.025], [7.445, 3.012, 11.693], [3.079, 7.662, 5.161], [0.704, 7.304, 1.584], [9.816, 2.274, 0.751], [5.401, 5.565, 0.511], [4.877, 10.207, 6.984], [13.184, 11.803, 10.758], [10.983, 2.859, 10.409], [6.308, 1.057, 0.982], [13.097, 7.463, 5.468], [8.897, 12.618, 1.449], [1.265, 10.696, 6.264], [6.682, 5.106, 6.249]], "Si": [[8.86, 3.906, 13.246], [2.178, 3.696, 6.45], [3.22, 8.228, 11.188], [11.672, 3.323, 1.577], [10.301, 9.198, 2.989], [10.792, 4.553, 11.996], [7.656, 5.438, 0.781], [6.069, 0.912, 3.244], [11.199, 12.712, 9.995], [8.761, 3.218, 9.811], [0.705, 13.58, 10.304], [2.829, 5.059, 8.292], [2.51, 0.591, 12.308], [4.102, 1.507, 0.665], [5.677, 3.346, 7.296], [3.263, 9.98, 5.408], [7.552, 12.95, 10.506]]}}, "structure_relaxed_by_dft": {"cubic_cell_side_angstrom": 13.729, "positions_angstrom": {"Ge": [[7.218, 10.436, 12.592], [7.217, 11.162, 4.594], [10.234, 10.52, 9.449], [9.183, 7.726, 11.335], [9.295, 11.701, 13.105], [10.804, 11.855, 6.475], [10.737, 8.025, 0.949], [10.867, 1.655, 6.299], [4.075, 7.302, 8.09], [3.865, 2.141, 6.026], [11.134, 10.215, 13.564], [12.781, 7.079, 13.565], [11.198, 6.407, 10.506], [8.35, 11.963, 6.657], [5.015, 7.695, 1.487], [8.326, 10.507, 2.503], [4.578, 2.723, 3.787], [6.966, 9.118, 0.88], [5.835, 4.87, 3.968], [11.878, 3.876, 6.925], [7.842, 11.009, 9.049], [10.638, 5.739, 8.169], [5.188, 12.592, 4.343], [7.218, 9.06, 10.513], [11.187, 9.225, 11.345], [0.418, 0.511, 7.984], [8.573, 7.422, 0.026], [5.146, 7.284, 3.947], [6.48, 8.971, 5.424], [4.32, 13.403, 6.615], [7.407, 1.9, 8.081], [0.559, 8.959, 4.04], [1.855, 13.062, 6.313], [9.68, 13.69, 11.614], [0.329, 3.016, 7.806], [8.524, 0.717, 6.24], [12.88, 5.11, 4.943], [11.799, 13.669, 7.824], [13.252, 7.75, 11.097], [12.37, 10.463, 3.223], [2.744, 7.828, 0.33], [12.427, 0.834, 4.338], [9.93, 7.812, 6.744]], "Se": [[2.256, 8.717, 9.15], [3.796, 2.404, 12.235], [1.025, 0.295, 4.308], [8.406, 5.224, 8.95], [11.48, 9.674, 7.441], [0.309, 1.156, 11.875], [1.368, 4.427, 4.405], [11.417, 5.088, 2.974], [2.523, 6.278, 12.248], [2.984, 2.992, 2.058], [3.793, 10.792, 3.323], [2.813, 9.801, 12.692], [12.609, 4.37, 13.301], [2.931, 12.871, 10.486], [12.955, 1.625, 2.078], [12.959, 11.221, 1.021], [2.851, 13.366, 0.542], [7.644, 8.216, 7.396], [9.387, 7.671, 4.421], [5.922, 12.357, 12.106], [11.11, 12.44, 4.103], [5.363, 7.443, 10.64], [0.951, 4.56, 9.557], [6.085, 0.434, 9.355], [4.589, 3.865, 9.223], [8.042, 4.873, 2.988], [8.07, 1.411, 4.008], [7.359, 2.947, 11.624], [3.036, 7.56, 5.147], [0.73, 7.294, 1.59], [9.793, 2.253, 0.743], [5.427, 5.508, 0.474], [4.867, 10.142, 6.939], [13.22, 11.59, 10.392], [10.888, 2.684, 10.286], [6.255, 1.262, 0.934], [12.97, 7.408, 5.573], [8.656, 12.604, 1.487], [1.26, 10.575, 6.245], [6.588, 5.036, 6.229]], "Si": [[8.828, 3.858, 13.123], [2.144, 3.753, 6.454], [3.195, 8.193, 11.108], [11.627, 3.355, 1.518], [10.314, 9.21, 2.963], [10.768, 4.437, 11.84], [7.673, 5.369, 0.8], [5.988, 0.896, 3.168], [11.179, 12.633, 9.94], [8.676, 3.109, 9.738], [0.758, 13.436, 10.172], [2.843, 5.111, 8.292], [2.487, 0.554, 12.227], [4.034, 1.613, 0.613], [5.6, 3.264, 7.266], [3.274, 9.876, 5.377], [7.56, 12.907, 10.566]]}}, "run_times": ["melt and quench on a learned NEP in LAMMPS, and an anneal on PET-MAD-S 1.6, 6 runs (100 atoms): 981 to 1,047 s each on 4 vCPUs (AMD EPYC).", "r²SCAN+rVV10 relaxation in VASP, 6 runs (100 atoms): 324 to 1,221 s each on 16 vCPUs (AMD EPYC, Intel Xeon).", "r²SCAN response to a field in VASP, 4 runs (100 atoms): 2,103 to 3,889 s each on 16 vCPUs (AMD EPYC).", "r²SCAN+rVV10 force constants in VASP, 4 runs (100 atoms): 490 to 509 s each on 16 vCPUs (AMD EPYC).", "r²SCAN+rVV10 elastic constants in VASP, 6 runs (100 atoms): 585 to 813 s each on 16 vCPUs (AMD EPYC, Intel Xeon).", "HSE06 levels in VASP, 4 runs (100 atoms): 112 to 203 s each on 16 vCPUs (AMD EPYC).", "r²SCAN optical spectrum in VASP, 4 runs (100 atoms): 280 to 716 s each on 16 vCPUs (AMD EPYC, Intel Xeon)."]}